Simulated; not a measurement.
{"formula": "CsSb(PO4)2", "space_group": "P-3", "property": "point defect", "of": {"defect": "N on O's site", "site": ["O", "6g", 0.0551, 0.3498, 0.3745]}, "method": {"name": "r²SCAN supercell at one k-point, searched from several starting structures in PBEsol, corrected for its size, and set against HSE06's band edges", "program": "VASP 6.6.1, with our DFT code for the band edges and the permittivity, and pydefect 0.10.1 for the correction", "known_error": "Twenty-four acceptors' levels were 0.26 eV from measured ones on average, and mostly too deep; formation energies were 0.5 eV off for Schottky and Frenkel pairs, nearly all in halides, and a like calculation of neutral oxygen vacancies was 0.8 eV off."}, "notes": ["Charges from +1 to −1 were calculated, in a supercell of 48 atoms whose images lie 9.7 Å apart. There, at one mean-value k-point, away from Γ, VASP relaxed eleven defect structures with PBEsol, and then, with r²SCAN, the best at each charge that the defect held. A relaxation stops, often at its first step in the second functional, once it is predicted to gain under 4 meV more in the first or 8 meV in the second, and that gain is counted. One that runs out of steps may have up to 50 meV left. The size correction (after Kumagai and Oba) uses a static permittivity of 6.0 to 6.7 by axis. Of two sites it is on the one that is lowest at a charge of −1, by 1.64 eV in PBEsol. Its other charges were started only there, and on another site its levels may differ.", "N₂ and O₂ are taken as no richer than at 1000 K and 1 bar, and all else is at 0 K.", "The remaining notes are on the crystal's structure and ground state.", "The gap in r²SCAN is typically 20 to 30% too narrow, by our tests."], "caution": "Some of these results are doubtful; see the notes after them.", "values": {"host_band_gap_eV": 5.24, "stable_charges": [1, 0, -1], "transition_levels": [{"charges": "+1/0", "above_valence_band_eV": 0.58, "below_conduction_band_eV": 4.66}, {"charges": "0/-1", "above_valence_band_eV": 2.59, "below_conduction_band_eV": 2.65}], "formation_energy_with_fermi_level_at_valence_band_top_eV": {"+1": 3.14, "0": 3.72, "-1": 6.31}, "formation_energy_with_fermi_level_in_mid_gap_eV": 3.69, "growth_for_these_energies": {"favours_the_defect": "most", "chemical_potentials_from_elements_at_0_K_eV": {"N": -1.03, "O": -1.85}, "in_equilibrium_with": ["N₂ gas at 1000 K and 1 bar", "solid CsPO₃ from the Materials Project", "solid SbPO₄ from the Materials Project"]}, "unpaired_electrons": {"+1": 0, "0": 1, "-1": 0}, "capture_of_a_carrier": {"charge_before": 0, "captures": "electron", "zero_phonon_line_eV": 2.65, "relaxation_energy_eV": 1.44, "mean_phonon_energy_meV": 77, "huang_rhys_factor": 18.7, "classical_barrier_to_nonradiative_capture_eV": 0.25, "emission_peak_if_radiative_eV": 1.21, "emission_width_at_300_K_eV": 0.82}}, "structure": {"cell": {"a": 4.851, "c": 9.269}, "sites": [["Cs", "1a", 0, 0, 0], ["Sb", "1b", 0, 0, 0.5], ["P", "2d", "1/3", "2/3", 0.3123], ["O", "2d", "1/3", "2/3", 0.1528], ["O", "6g", 0.0551, 0.3498, 0.3745]], "relaxed_in": "r²SCAN", "starting_structure": "a measured one from the Crystallography Open Database"}, "ground_state": {"method": "r²SCAN", "program": "our DFT code", "energy_above_hull_meV_per_atom": 0, "magnetic_order": "none"}, "notes_on_the_results": {"notes": ["Aligned by the mean electrostatic potential, HSE06's valence-band top lies 0.84 eV below r²SCAN's, and its conduction-band bottom 0.40 eV above r²SCAN's, whose gap is 4.00 eV with the supercell's settings. These values leave out spin–orbit coupling, which hardly changes the ground state's gap. Unless it is said below, a deep level stays put while those edges move, so its depth changes by that edge's shift.", "At a charge of −1, it has 1 P at 1.57 Å and 1 Sb at 1.92 Å, where O had 1 P at 1.56 Å and 1 Sb at 1.96 Å. At a charge of 0, with one unpaired electron and 73% of the atoms' spin on one N, it has 1 P at 1.64 Å and 1 Sb at 2.03 Å, where O had 1 P at 1.56 Å and 1 Sb at 1.96 Å. At a charge of +1, it has 1 P at 1.61 Å, 1 O at 1.66 Å and 1 Sb at 2.09 Å, where O had 1 P at 1.56 Å and 1 Sb at 1.96 Å, and one O atom has moved 1.1 Å towards the defect's site.", "At a charge of 0 the defect can capture an electron from the conduction-band bottom, which frees 2.65 eV. The atoms then move, by 3.6 amu^½ Å in mass-weighted distance, and give 1.44 eV to phonons, so the emission peaks at 1.21 eV. Of that relaxation, 0.52 eV is the correction for the cell's size, mostly for the ions' polarisation beyond it. The motion and its forces are only those within the cell. By the forces that set off that motion, the phonons' mean energy is 77 meV, and so the Huang–Rhys factor is 19. That makes the band 0.78 eV wide at half its height in the cold, and 0.82 eV at 300 K. The two states' parabolas cross 0.25 eV up, which is the classical barrier to capture without light. Any error in HSE06's gap passes into these energies. Stiff modes rule the phonons' mean energy, so the Huang–Rhys factor is a lower bound. The electron is taken from its band's edge, though by this method it first traps itself in this crystal, by 1.34 eV, which would lower the zero-phonon line by as much. In our tests in GaN, this method's emission peaks were 0.15 to 0.9 eV too low.", "The level (+1/0) lies inside r²SCAN's own valence band, and would leave the gap if it moved with that edge to HSE06's. By this method, the last hole at a charge of +1 is bound hardly more deeply, if at all, than one that traps itself in the perfect crystal, which gains 1.06 eV with its self-interaction avoided. So it may belong or pass to the host, and that charge may not be stable. Only the nearest neighbours are listed, so longer bonds may be left out. HSE06 often makes so wide a gap too narrow, by a few tenths of an eV or, in the widest, by over 2 eV, so levels may lie further from one edge or both than is given, and one just inside the true gap may be missed. The edges' error also passes into the formation energies of charged states, and of those with a shallow or localised carrier."]}, "run_times": {"this_property": ["Our DFT code, r²SCAN single point (12 atoms, 75 k-points): 6 s on 4 vCPUs (AMD EPYC).", "Our DFT code, HSE06 single point with band energies (12 atoms, 32 k-points, bands at 1 k-point): 22 s on 16 vCPUs (AMD EPYC).", "Our DFT code, r²SCAN single point with band energies (12 atoms, 144 k-points, bands at 4 k-points): 9 s on 4 vCPUs (AMD EPYC).", "Our DFT code, r²SCAN DFPT Γ-point phonons, permittivity and Born charges with their ground state (12 atoms, 75 k-points, further k-points of its own for the field's response): 21 s on 16 vCPUs (AMD EPYC).", "pydefect, finite-size charge corrections, 12 runs: 2 to 3 s each on 4 vCPUs (AMD EPYC), summing to 28 s.", "Its runs, timed or not, include those on the perfect crystal, and any on an element, but not those behind its hull of competing phases."]}}